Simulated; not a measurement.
{"conductor": "Al3Li (L12)", "grain_boundary": "asymmetric 48.2° boundary (5 -7 1)/(-1 -1 1) (Σ15)", "series": ["Asymmetric high-angle grain boundaries in Al3Li (L12)", "The asymmetric 48.2° boundary (5 -7 1)/(-1 -1 1) (Σ15) in cubic conductors"], "method_of_the_energies": "Plane-wave PAW DFT in our DFT code, at 0 K, without vibrations or spin–orbit coupling. The periodic cell has 256 atoms, and two boundaries about 15 Å apart, which an inversion makes alike. r²SCAN relaxed its atoms (to 0.015 eV/Å, on a coarser mesh, and without the program's test for saddles) and its third vector. The energies are single points on a mesh of 68 k-points in the whole zone, in 2 layers along the normal, with a Gaussian smearing of 0.15 eV extrapolated to none, and with the search for lower electronic states on. Those in PBEsol and RPBE are on r²SCAN's structures, scaled evenly to each method's own bulk volume. The plane waves fade out smoothly around 450 eV in r²SCAN, 450 eV in PBEsol and 450 eV in RPBE. The boundary's energy is the excess over the perfect crystal, on the same k-points in the plane, so that much of their error cancels.", "method_of_the_resistance": "Landauer transmission at zero bias between two semi-infinite perfect crystals, from plane-wave PAW DFT in our DFT code, in r²SCAN, PBEsol and LAK (the meta-GGA of Lebeda, Aschebrock and Kümmel), all on one structure. The junction's potential comes from a slab of 388 atoms, with about 15 Å or more of each crystal, k-points that span 38 Å or more, a Gaussian smearing of 0.1 eV and no search for lower electronic states. Each crystal's potential comes from a bulk run of its own. The plane waves fade out smoothly around 300 eV in r²SCAN, 300 eV in PBEsol and 570 eV in LAK. The conductance per area, G, is averaged over the electrons' energies at 300 K, with the atoms at rest, and is summed over 42 inequivalent k-points in r²SCAN, on a fixed mesh of 10×8. With G₁ and G₂ the perfect crystals' ballistic conductances, the specific resistance is 1/G − (1/G₁ + 1/G₂)/2, a formula that takes the arriving electrons' directions to be randomised. 1 fΩ m² is 10⁻¹⁵ Ω m². The junction is one boundary of the periodic cell, cut midway to the next on each side, and not relaxed again. The program's second, refined self-consistent run was left out.", "structure_found_by": "Learned potentials only proposed the structures. 4 independent searches, and one more from their best, made 11,638 trials on the learned NEP89 and PET-MAD-XS, many with annealing, that varied the grains' slide and the boundary's number of atoms, and exchanged unlike atoms, at the crystal's own composition. The learned PET-MAD ranked the best, and another learned potential annealed the lowest again. r²SCAN relaxed 16 candidates, and this is the lowest that ended soundly, as the relaxation's mesh ranked them. No larger repeat was tried, and the search kept the boundary to a layer about 10 Å thick.", "tests": "These tests began from our usual meshes, which have a single layer of k-points along the normal. We tested one randomly drawn high-angle boundary in each of nine conductors, in r²SCAN. Grains about 1.7 times as thick changed the energy by at most 3%. Outside MoSi2, they changed the resistance by 4% in Cu and by under 2% in the rest. In six, 18 Å of each crystal in place of 11, and a finer sum over k-points, each changed the resistance by under 1%. MoSi2's changed by 7% with a longer slab and by 2% with a finer sum. Searches twice as long, from other seeds, changed the energy by at most 1.9% for eight boundaries in elemental metals and eight in compounds, but two of their resistances by 5 and 9%. For one boundary each in CoAl, RhAl, IrAl, NiSi and NiSi2, 22 Å of each crystal in place of 15 changed the resistance by at most 0.4%, though a crystal's potential had strayed by up to 0.5 eV. On 15 ordered grain boundaries in 11 conductors, 25 Å of each crystal in the slab changed the resistance by at most 0.5%. As a second code, SIESTA with TBtrans repeated 21 of our smaller general boundaries and faults in PBEsol, on the same structures and by the same formula. Of those, 9 had guests, and all were drawn at random. Our DFT code's whole resistance differed from SIESTA's by a median 0.9%, and by at most 19%.", "lab_check": "We found no usable measurement of the resistance of a boundary or fault in such a compound. On elemental metals' clean boundaries this method missed its lab check, as in earlier studies, since real polycrystals resisted up to several times as much. These energies haven't been compared with measurements.", "geometry": {"chosen": "At random, from the boundaries with unlike planes on the two sides that fit a small periodic cell, are turned by over 15° and lie over 10° from a symmetric one, leaving out those near Σ3 to Σ11. It stands for a general boundary, but isn't a draw from a real film's.", "lower grain": {"plane": "(5 -7 1)", "along_x": "[-1 -1 -2]"}, "upper grain": {"plane": "(-1 -1 1)", "along_x": "[-1 -1 -2]"}, "disorientation_deg": 48.2, "that_smallest_equivalent_rotation's_axis_from_the_boundary's_normal_deg": 39, "sigma": 15, "largest_strain_of_either_grain_in_the_plane_percent": 0.0, "r²SCAN_lattice_constants_A": [4.001, 4.001, 4.001]}, "energy_J_m2": {"r²SCAN": 0.55, "PBEsol": 0.55, "RPBE": 0.49}, "resistance": {"r²SCAN": {"specific_resistance_fOhm_m2": 0.714, "conductance_per_fOhm_m2": 0.5536, "perfect_crystal's_ballistic_conductance_per_fOhm_m2": {"lower grain": 0.932, "upper grain": 0.9}, "percent_of_channels_reflected": {"lower grain": 40.6, "upper grain": 38.5}, "percent_that_must_reflect_for_want_of_a_channel_at_the_same_wavevector_of_this_cell": {"lower grain": 6.0, "upper grain": 3.0}, "change_in_the_resistance_on_every_other_k_point_percent": 0.0}, "PBEsol": {"specific_resistance_fOhm_m2": 0.679, "conductance_per_fOhm_m2": 0.5717, "perfect_crystal's_ballistic_conductance_per_fOhm_m2": {"lower grain": 0.952, "upper grain": 0.917}, "percent_of_channels_reflected": {"lower grain": 39.9, "upper grain": 37.7}, "percent_that_must_reflect_for_want_of_a_channel_at_the_same_wavevector_of_this_cell": {"lower grain": 6.0, "upper grain": 2.0}, "change_in_the_resistance_on_every_other_k_point_percent": 0.1}, "LAK": {"specific_resistance_fOhm_m2": 0.743, "conductance_per_fOhm_m2": 0.5377, "perfect_crystal's_ballistic_conductance_per_fOhm_m2": {"lower grain": 0.912, "upper grain": 0.88}, "percent_of_channels_reflected": {"lower grain": 41.0, "upper grain": 38.9}, "percent_that_must_reflect_for_want_of_a_channel_at_the_same_wavevector_of_this_cell": {"lower grain": 6.0, "upper grain": 3.0}, "change_in_the_resistance_on_every_other_k_point_percent": -0.5}}, "its_range_across_methods_as_percent_of_their_mean": 9.1, "resistivity_that_one_such_boundary_across_a_line_every_10_nm_would_add_uOhm_cm": {"r²SCAN": 7.14, "PBEsol": 6.79, "LAK": 7.43}, "resistance_over_that_of_a_wall_that_scatters_every_electron_at_random": {"r²SCAN": 0.65, "PBEsol": 0.63, "LAK": 0.67}, "copper_by_the_same_methods": {"of": "the same boundary", "specific_resistance_fOhm_m2": {"r²SCAN": 0.229, "PBEsol": 0.229, "LAK": 0.236}, "this_one's_over_that": {"r²SCAN": 3.1, "PBEsol": 3.0, "LAK": 3.1}}, "another_form_of_this_boundary": {"about": "In r²SCAN, the highest form on which one of the searches ended, as the relaxation's mesh ranked them.", "energy_J_m2": 0.57, "specific_resistance_fOhm_m2": 0.779}, "the_boundary": {"about": "In r²SCAN, against the perfect crystal with as many atoms. An atom is disturbed if its dozen or so nearest neighbours lie, as a root mean square, over 0.28 Å from their places on either side, where one of the wrong element counts as missing.", "repeat's_area_A2": 138.6, "excess_volume_A3_per_A2": 0.38, "disturbed_atoms_per_nm2": 39.7, "thickness_of_their_layer_A": 7.4, "change_in_pairs_within_3.42_A_per_nm2": {"Li–Li": 5.8, "Li–Al": -15.9, "Al–Al": -4.3}, "shortest_distances_A": {"Li–Li": {"here": 2.84, "in_the_bulk": 4.0}, "Li–Al": {"here": 2.67, "in_the_bulk": 2.83}, "Al–Al": {"here": 2.6, "in_the_bulk": 2.83}}, "roomiest_hole's_distance_to_its_atoms_A": {"here": 2.22, "in_the_bulk": 2.0}}, "structure": {"repeat_in_the_plane_A": [[9.8003, 0.0, 0.0], [4.9001, 14.1455, 0.0]], "lower_crystal": {"fills_the_heights_below_A": -0.231, "vectors_A": [[-9.8003, 0.0, 0.0], [4.9002, -14.1455, 0.0], [-3.2668, -2.2633, 0.462]], "atoms_A": [["Li", 2.45, 7.073, 0.0], ["Al", 0.817, 9.336, -0.462], ["Al", 0.0, 7.356, 1.386], ["Al", 0.0, 6.79, -1.386]]}, "atoms_between_A": [["Li", 2.45, 7.073, 0.0], ["Al", 0.0, 0.0, 0.0], ["Al", 4.9, 0.0, 0.0], ["Al", 7.35, 7.073, 0.0], ["Li", 8.989, 4.807, 0.44], ["Al", 4.084, 4.805, 0.459], ["Al", 6.531, 11.888, 0.46], ["Al", 11.43, 11.886, 0.461], ["Al", 8.164, 9.617, 0.906], ["Li", 5.722, 2.534, 0.907], ["Al", 10.623, 2.539, 0.913], ["Al", 13.066, 9.611, 0.925], ["Al", 7.358, 0.273, 1.39], ["Al", 9.81, 7.356, 1.407], ["Al", 4.9, 7.355, 1.409], ["Li", 2.46, 0.292, 1.421], ["Al", 6.546, 5.08, 1.83], ["Al", 11.439, 5.091, 1.842], ["Al", 8.983, 12.16, 1.842], ["Li", 13.887, 12.166, 1.846], ["Al", 8.167, 2.82, 2.311], ["Li", 10.621, 9.895, 2.315], ["Al", 5.715, 9.898, 2.324], ["Al", 3.262, 2.812, 2.347], ["Li", 7.365, 7.642, 2.747], ["Al", 9.814, 0.574, 2.786], ["Al", 12.253, 7.633, 2.793], ["Al", 4.907, 0.566, 2.797], ["Al", 8.982, 5.341, 3.182], ["Li", 4.081, 5.353, 3.195], ["Al", 11.442, 12.435, 3.217], ["Al", 6.53, 12.439, 3.225], ["Al", 5.745, 3.071, 3.606], ["Al", 8.165, 10.151, 3.616], ["Li", 10.626, 3.07, 3.63], ["Al", 13.068, 10.167, 3.673], ["Li", 7.362, 0.834, 4.201], ["Al", 4.94, 7.9, 4.223], ["Al", 9.796, 7.942, 4.237], ["Al", 2.478, 0.858, 4.279], ["Al", 6.529, 5.695, 4.538], ["Li", 8.994, 12.765, 4.576], ["Al", 11.42, 5.692, 4.589], ["Al", 13.884, 12.787, 4.609], ["Al", 10.6, 10.458, 5.101], ["Al", 8.133, 3.326, 5.124], ["Li", 5.677, 10.405, 5.13], ["Al", 3.209, 3.385, 5.153], ["Al", 7.366, 8.187, 5.67], ["Al", 9.817, 1.142, 5.679], ["Al", 4.92, 1.145, 5.686], ["Li", 12.296, 8.214, 5.698], ["Al", 8.906, 5.894, 5.907], ["Al", 4.05, 5.885, 5.924], ["Al", 6.452, 12.976, 5.925], ["Al", 11.413, 12.989, 5.955], ["Al", 8.192, 10.774, 6.188], ["Al", 5.707, 3.724, 6.2], ["Al", 10.581, 3.74, 6.212], ["Al", 13.039, 10.857, 6.292], ["Li", 2.536, 1.113, 7.372], ["Li", 9.905, 8.207, 7.424], ["Li", 7.428, 1.152, 7.461], ["Li", 5.056, 8.158, 7.473], ["Al", 2.694, 3.871, 8.133], ["Al", 7.598, 3.883, 8.137], ["Al", 9.906, 13.781, 8.165], ["Li", 10.006, 10.94, 8.177], ["Al", 7.548, 6.691, 8.195], ["Al", 2.704, 6.649, 8.199], ["Li", 5.042, 13.762, 8.228], ["Al", 5.099, 10.937, 8.237], ["Al", 7.531, 12.388, 8.289], ["Al", 7.44, 9.477, 8.311], ["Al", 9.882, 2.402, 8.337], ["Al", 5.164, 5.322, 8.346], ["Li", 10.016, 5.304, 8.351], ["Al", 5.0, 2.368, 8.372], ["Al", 12.429, 9.426, 8.385], ["Al", 12.372, 12.377, 8.407], ["Li", 1.83, 2.441, 10.494], ["Al", 6.739, 2.476, 10.498], ["Al", 9.134, 9.488, 10.508], ["Al", 4.238, 6.72, 10.523], ["Al", 4.261, 9.516, 10.525], ["Al", 6.665, 8.076, 10.527], ["Al", 1.841, 5.267, 10.529], ["Al", 9.127, 6.717, 10.534], ["Al", 9.169, 12.332, 10.538], ["Al", 9.155, 1.03, 10.552], ["Al", 6.701, 13.767, 10.555], ["Li", 11.549, 8.064, 10.557], ["Al", 14.046, 12.353, 10.556], ["Li", 11.597, 13.796, 10.565], ["Al", 11.577, 10.901, 10.565], ["Al", 9.161, 3.878, 10.573], ["Al", 4.25, 3.869, 10.576], ["Li", 6.693, 10.943, 10.577], ["Al", 4.245, 0.983, 10.579], ["Li", 6.728, 5.279, 10.586], ["Li", 8.32, 8.106, 12.838], ["Al", 0.977, 1.035, 12.841], ["Al", 5.875, 1.045, 12.842], ["Al", 8.335, 10.922, 12.844], ["Al", 3.418, 8.11, 12.847], ["Li", 13.229, 10.933, 12.848], ["Al", 5.887, 3.853, 12.849], ["Al", 10.79, 3.858, 12.852], ["Al", 8.347, 5.288, 12.854], ["Al", 5.887, 12.357, 12.855], ["Al", 5.881, 9.519, 12.857], ["Al", 3.43, 2.441, 12.86], ["Li", 3.43, 5.285, 12.861], ["Al", 5.876, 6.685, 12.861], ["Li", 8.333, 2.452, 12.861], ["Al", 10.77, 9.513, 12.863], ["Al", 10.775, 12.349, 12.864], ["Al", 13.225, 13.757, 12.867], ["Al", 10.778, 6.686, 12.868], ["Li", 8.327, 13.747, 12.881], ["Al", 9.96, 2.443, 15.154], ["Al", 5.057, 10.933, 15.155], ["Li", 9.961, 10.936, 15.158], ["Al", 12.411, 9.521, 15.158], ["Al", 7.51, 12.346, 15.158], ["Al", 7.511, 9.518, 15.158], ["Li", 5.064, 2.446, 15.159], ["Al", 7.514, 3.863, 15.159], ["Li", 5.062, 8.105, 15.16], ["Al", 2.612, 1.032, 15.16], ["Al", 7.513, 1.032, 15.16], ["Al", 9.963, 8.105, 15.16], ["Li", 5.061, 13.764, 15.161], ["Al", 12.411, 12.348, 15.161], ["Li", 9.964, 5.275, 15.162], ["Al", 7.514, 6.689, 15.162], ["Al", 2.614, 3.865, 15.162], ["Al", 2.614, 6.692, 15.163], ["Al", 5.068, 5.278, 15.165], ["Al", 9.965, 13.767, 15.166]], "upper_crystal": {"fills_the_heights_above_A": 16.315, "vectors_A": [[-4.9001, -2.8291, 0.0], [0.0, -5.6582, 0.0], [1.6334, 2.8291, 2.3099]], "atoms_A": [["Li", 0.162, 5.276, 15.16], ["Al", -1.471, 5.276, 12.85], ["Al", -2.288, 6.691, 15.16], ["Al", -2.288, 3.862, 15.16]]}}, "notes_on_the_results": {"doubts": ["In r²SCAN another form, within 0.02 J/m² of this one, resists 9% more."]}, "run_times": ["r²SCAN relaxation of the bulk, in our DFT code (4 atoms): 6 s on one H100.", "search for the boundary's low forms, on the learned potentials NEP89, PET-MAD-XS and PET-MAD, 5 runs: 6,471 to 6,497 s each on 32 vCPUs (AMD EPYC, Intel Xeon).", "anneals by molecular dynamics, and relaxations with a learned potential, and not DFT, 3 runs (256 to 272 atoms): 630 to 814 s each on one shared H100.", "r²SCAN relaxation of a form of the boundary, in our DFT code, 16 runs (256 to 276 atoms): 16 to 28 s each on one H100.", "r²SCAN single points of the grains' perfect crystals, in our DFT code (4 atoms): 27 s on 16 vCPUs (Intel Xeon).", "r²SCAN single point of the bicrystal, in our DFT code, 2 runs (256 to 260 atoms): 40 to 48 s each on one H100.", "r²SCAN single points of the grains' perfect crystals, in our DFT code (4 atoms): 14 s on one H100.", "PBEsol relaxation of the bulk, in our DFT code (4 atoms): 7 s on one H100.", "PBEsol single point of the bicrystal, in our DFT code (256 atoms): 27 s on one H100.", "PBEsol single points of the grains' perfect crystals, in our DFT code (4 atoms): 22 s on one H100.", "RPBE relaxation of the bulk, in our DFT code (4 atoms): 7 s on one H100.", "RPBE single point of the bicrystal, in our DFT code (256 atoms): 29 s on one H100.", "RPBE single points of the grains' perfect crystals, in our DFT code (4 atoms): 13 s on one H100.", "r²SCAN transmission in our DFT code, 2 runs (388 atoms): 100 to 102 s each on one H100.", "PBEsol transmission in our DFT code (388 atoms): 116 s on one H100.", "LAK transmission in our DFT code (388 atoms): 489 s on one H100."]}